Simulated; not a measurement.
{"formula": "Li2ZnSnSe4", "space_group": "Pc", "property": "point defect", "of": {"defect": "Zn vacancy"}, "method": {"name": "r²SCAN supercell at one k-point, searched from several starting structures in PBEsol, corrected for its size, and set against HSE06's band edges", "program": "VASP 6.6.1, with our DFT code for the band edges and the permittivity, and pydefect 0.10.1 for the correction"}, "notes": ["Charges from +4 to −2 were calculated, in a supercell of 48 atoms whose images lie 9.8 Å apart. There, at one mean-value k-point, away from Γ, VASP relaxed 51 defect structures with PBEsol, and then, with r²SCAN, the best at each charge that the defect held. A relaxation stops, often at its first step in the second functional, once it is predicted to gain under 4 meV more in the first or 8 meV in the second, and that gain is counted. One that runs out of steps may have up to 50 meV left. The size correction (after Kumagai and Oba) uses a static permittivity of 7.5 to 8.3 by axis.", "The band edges are HSE06's, by our DFT code, 2.6 eV apart. Aligned by the mean electrostatic potential, HSE06's valence-band top lies 0.31 eV below r²SCAN's, and its conduction-band bottom 0.19 eV above r²SCAN's, whose gap is 2.07 eV with the supercell's settings. These values leave out spin–orbit coupling, which narrows the ground state's gap by 0.10 eV. Unless it is said below, a deep level stays put while those edges move, so its depth changes by that edge's shift.", "The remaining notes are on the crystal's structure and ground state.", "The gap in r²SCAN is typically 20 to 30% too narrow, by our tests."], "caution": "Some of these results are doubtful; see the notes after them.", "structure": {"cell": {"a": 6.732, "b": 7.068, "c": 10.738, "beta": 128.78}, "sites": [["Li", "2a", 0, 0.1598, 0], ["Li", "2a", 0.2534, 0.335, 0.755], ["Zn", "2a", 0.7475, 0.3249, 0.2509], ["Sn", "2a", 0.4995, 0.1729, 0.5028], ["Se", "2a", 0.1166, 0.1822, 0.4982], ["Se", "2a", 0.382, 0.3277, 0.2515], ["Se", "2a", 0.6275, 0.1673, 0.0086], ["Se", "2a", 0.8689, 0.3455, 0.7507]], "relaxed_in": "r²SCAN", "starting_structure": "a measured one from the Crystallography Open Database"}, "values": {"stable_charges": null, "transition_levels": null, "formation_energy_with_fermi_level_at_valence_band_top_eV": null, "formation_energy_with_fermi_level_in_mid_gap_eV": null}, "ground_state": {"method": "r²SCAN", "program": "our DFT code", "energy_above_hull_meV_per_atom": 0, "magnetic_order": "none"}, "notes_on_the_results": {"notes": ["The defect's levels aren't settled, since at a charge of +4 the whole cell rearranged. Started from the same rearrangement, the perfect supercell gains nothing that matters in PBEsol, so the rearrangement is the defect's own, and reaches too far for this cell.", "The study goes on without counting those runs of the defect, so none of the numbers below is settled. As the Fermi level rises through the gap, the defect's charge goes from +2 to 0, then −1, then −2. (+2/0) isn't settled: at a charge of +1, no state was found that holds its electron, but with a calculated band mass of 0.33 free-electron masses that would be bound too tightly for a hydrogen-like model. Whatever that state's energy, the charges +2 and 0 cross 0.44 eV above the valence-band top and 2.13 eV below the conduction-band bottom. The charge of 0 may not be stable at all, since the state at a charge of +1 may lie lower. (0/−1) isn't settled: it comes out 0.96 eV above the valence-band top and 1.62 eV below the conduction-band bottom, but would move towards the trapped hole's level by as much as that one is too deep. The crossing (0/−2) doesn't depend on that, and lies 1.23 eV above the valence-band top. (−1/−2) lies 1.51 eV above the valence-band top and 1.07 eV below the conduction-band bottom: its hole traps itself on a single Se (one with 2 Li and 1 Sn neighbours). That comes from the closed shell's own orbital, counted from the band edge, which avoids the self-interaction that spreads such a carrier. This level moves with that edge, so HSE06's shift is no part of its depth.", "At a charge of −2, its 4 nearest Se (at first 2.46 Å away) move about 0.1 Å inwards. At a charge of 0, its 4 nearest Se (at first 2.46 Å away) move by up to 0.6 Å inwards, and two Se have formed a bond of 2.37 Å. At a charge of +2, one Se atom nearby moves 3.1 Å, into the empty site, and then has 3 Se at 2.47 to 2.65 Å. At a charge of −1 the defect has the trapped hole. 64% of its orbital is on one Se, with 18% in all on two more Se nearby. The first Se's bond to Sn, of 2.46 Å, lengthens by 0.10 Å, and its 2 bonds to Li, of 2.51 Å, lengthen by between 0.08 and 0.13 Å. The Se moves 0.19 Å relative to those neighbours.", "Formation energy, not settled: 1.32 eV with the Fermi level in mid-gap (0.76 eV at the valence-band top and −1.04 eV at the conduction-band bottom), under the conditions of growth that favour the defect most, with a chemical potential, counted from the element at 0 K, of −1.83 eV for Zn, in equilibrium with elemental Se and solid Li₂SnSe₃ from the Materials Project. Under the conditions that favour it least, it costs 0.83 eV more. Where the energy is below zero, the defect would form until it had moved the Fermi level.", "At a charge of −1 the defect can capture an electron from the conduction-band bottom, which frees 1.07 eV. Its luminescence isn't settled, since its levels aren't, so these numbers are only for information. The atoms then move, by 3.6 amu^½ Å in mass-weighted distance, and give 0.37 eV to phonons, so the emission peaks at 0.69 eV. Of that relaxation, 0.11 eV is the correction for the cell's size, mostly for the ions' polarisation beyond it. The motion and its forces are only those within the cell. By the forces that set off that motion, the phonons' mean energy is 29 meV, and so the Huang–Rhys factor is 13. That makes the band 0.24 eV wide at half its height in the cold, and 0.34 eV at 300 K. The two states' parabolas cross 0.32 eV up, which is the classical barrier to capture without light. Any error in HSE06's gap passes into these energies.", "At a charge of +4, +3, +2 and 0 at least one starting structure didn't settle, or rearranged the whole cell, and is left out. At a charge of 0 or above, the vacancy's holes can bond the anions around it in many ways. So further starting structures brought those anions together, or moved one towards the empty site. The most promising new structures, if any, were also relaxed in r²SCAN, and count where it finds them clearly lower. A still lower one isn't ruled out.", "These further numbers aren't settled. A state at a charge of +1 isn't counted, since this method can't put a further, loosely held hole on the same footing as the trapped first one. Another state at a charge of +4 isn't counted, since the whole cell rearranged. If they are counted, then by r²SCAN's own states, at +4, +3, +2, +1, 0, −1 and −2, without the trapped one, the metastable (+2/+1) lies 0.59 eV above the valence-band top, and the uncounted state at a charge of +4 misses being stable by 0.89 eV.", "At a charge of +2 it has in effect become Se on Zn's site beside a vacancy of Se. No barrier to that change was calculated, so a plain vacancy may persist, with other levels. Only the nearest neighbours are listed, so longer bonds may be left out."], "on_the_method": {"known_error": "This sort of defect wasn't checked systematically, but donors' levels deeper than 0.1 eV were 0.4 eV from measured ones on average, and anion vacancies' 0.6 eV; formation energies were 0.5 eV off for Schottky and Frenkel pairs, nearly all in halides, and a like calculation of neutral oxygen vacancies was 0.8 eV off."}}, "run_times": {"this_property": ["Our DFT code, r²SCAN single point (16 atoms, 36 k-points): 26 s on 4 vCPUs (Intel Xeon).", "Our DFT code, HSE06 single point with band energies (16 atoms, 36 k-points, bands at 3 k-points): 4.6 min on 16 vCPUs (Intel Xeon).", "Our DFT code, r²SCAN single point with band energies (16 atoms, 54 k-points, bands at 4 k-points): 28 s on 4 vCPUs (Intel Xeon).", "Our DFT code, r²SCAN DFPT Γ-point phonons, permittivity and Born charges with their ground state (16 atoms, 36 k-points, further k-points of its own for the field's response): 2.0 min on 16 vCPUs (AMD EPYC).", "pydefect, finite-size charge corrections, 55 runs: 2 to 4 s each on 4 vCPUs, summing to 2.1 min.", "Its runs, timed or not, include those on the perfect crystal, and any on an element, but not those behind its hull of competing phases."]}}